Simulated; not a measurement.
{"formula": "Cu2InGaS4", "space_group": "I-4", "property": "point defect", "of": {"defect": "In vacancy"}, "method": {"name": "HSE06 supercell at one k-point, with the atoms held where r²SCAN left them after a search in PBEsol, and corrected for its size", "program": "VASP 6.6.1, with our DFT code for the band gap and the permittivities, and pydefect 0.10.1 for the correction", "known_error": "This sort of defect wasn't checked systematically, but donors' levels deeper than 0.1 eV were 0.3 eV from measured ones on average, and anion vacancies' 0.5 eV."}, "notes": ["Charges from +1 to −3 were calculated, in a supercell of 48 atoms whose images lie 10.1 Å apart. There, at one mean-value k-point, away from Γ, VASP relaxed 23 defect structures with PBEsol, and then, with r²SCAN, the best at each charge that the defect held. A relaxation stops, often at its first step in the second functional, once it is predicted to gain under 4 meV more in the first or 8 meV in the second, and that gain is counted. One that runs out of steps may have up to 50 meV left. The size correction (after Kumagai and Oba) uses a static permittivity of 10.3 to 10.9 by axis.", "VASP then ran HSE06 on six of the defect's structures and on the perfect cell, with the atoms held. Those are the states that were stable in r²SCAN or might become so, and the hybrid hasn't tested any other charge. The valence-band top is the perfect cell's highest level, moved by r²SCAN's step from its k-point to the true top, and the gap of 1.7 eV is HSE06's by our DFT code.", "Each charge's spin was chosen at a k-point that splits degenerate levels, and in PBEsol unless another came close there, so a higher one may be the true one. Only the nearest neighbours are listed, so longer bonds may be left out.", "The remaining notes are on the crystal's structure and ground state.", "r²SCAN puts Cu's and Ag's filled d levels too high, so such a compound's gap is typically 0.6 to 1.1 eV too narrow, and can close."], "caution": "Some of these results are doubtful; see the notes after them.", "values": {"host_band_gap_eV": 1.67, "stable_charges": [0, -1, -2, -3], "further_charges_may_be_stable": true, "transition_levels": [{"charges": "0/-1", "above_valence_band_eV": null, "below_conduction_band_eV": null}, {"charges": "-1/-2", "above_valence_band_eV": 0.8, "below_conduction_band_eV": 0.87}, {"charges": "-2/-3", "above_valence_band_eV": 1.18, "below_conduction_band_eV": 0.49}]}, "structure": {"cell": {"a": 5.416, "c": 10.839}, "sites": [["Cu", "2a", 0, 0, 0], ["Cu", "2c", 0, 0.5, 0.25], ["In", "2b", 0, 0, 0.5], ["Ga", "2d", 0, 0.5, 0.75], ["S", "8g", 0.2342, 0.2363, 0.8685]], "relaxed_in": "r²SCAN", "starting_structure": "a calculated one from the Open Quantum Materials Database"}, "ground_state": {"method": "r²SCAN", "program": "our DFT code", "energy_above_hull_meV_per_atom": 4, "magnetic_order": "none"}, "notes_on_the_results": {"notes": ["A carrier that is widely spread in r²SCAN isn't shown to be localised in the hybrid. In so small a cell its exchange with itself and the size correction then make its level too deep, so that isn't settled. In our tests such acceptors came out 0.15 to 0.35 eV deeper than measured.", "As the Fermi level rises through the gap, the defect's charge goes from 0 to −1, then −2, then −3. (0/−1) isn't settled, and came out 0.41 eV above the valence-band top and 1.26 eV below the conduction-band bottom. (−1/−2) lies 0.80 eV above the valence-band top and 0.87 eV below the conduction-band bottom. (−2/−3) lies 1.18 eV above the valence-band top and 0.49 eV below the conduction-band bottom. No positive state was found to be stable in the gap.", "Counting from the valence-band top, the study from r²SCAN's energies, in the same gap, has (0/−1) not settled; (−1/−2) at 1.15 eV; (−2/−3) at 1.53 eV. Not all of that study's levels are settled.", "At a charge of −3, its 4 nearest S (at first 2.48 Å away) move about 0.15 Å inwards. At a charge of −2, with one unpaired electron and 64% of the atoms' spin on two S and three Cu, its 4 nearest S (at first 2.48 Å away) move about 0.15 Å inwards. At a charge of −1, with two unpaired electrons, its 4 nearest S (at first 2.48 Å away) move about 0.15 Å inwards. At a charge of 0, with one unpaired electron and 70% of the atoms' spin on two S and three Cu, one S atom nearby moves 1.0 Å towards the site, and then has 1 S at 2.14 Å, 1 Cu at 2.30 Å and 1 Ga at 2.36 Å, while one other S atom moves 0.9 Å towards the site.", "At a charge of −1 at least one starting structure didn't settle, or rearranged the whole cell, and is left out. At a charge of −1 or above, the vacancy's holes can bond the anions around it in many ways. So further starting structures brought those anions together, or moved one towards the empty site. The most promising new structures, if any, were also relaxed in r²SCAN, and count where it finds them clearly lower. A still lower one isn't ruled out.", "The study in r²SCAN has these doubts, which the hybrid hasn't tested. With the Fermi level at the conduction-band bottom, Cu on In's site and a distant vacancy of Cu together cost 1.5 eV less, so there this vacancy may turn into such a pair."]}, "run_times": {"this_property": ["Our DFT code, r²SCAN single point (8 atoms, 75 k-points): 11 s on 4 vCPUs (AMD EPYC).", "Our DFT code, HSE06 single point (8 atoms, 5×5×5 k-mesh): 37 s on 16 vCPUs (AMD EPYC).", "Our DFT code, r²SCAN single point with band energies (8 atoms, 128 k-points, bands at 4 k-points): 14 s on 4 vCPUs (AMD EPYC).", "Our DFT code, r²SCAN DFPT Γ-point phonons, permittivity and Born charges with their ground state (8 atoms, 245 k-points, further k-points of its own for the field's response): 67 s on 16 vCPUs (AMD EPYC).", "pydefect, finite-size charge corrections, 34 runs: 2 to 4 s each on 4 vCPUs, summing to 86 s.", "Its runs, timed or not, include those on the perfect crystal, and the semilocal search for the defect's structures."]}}